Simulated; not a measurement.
{"formula": "Na2CeVCl8", "space_group": "P2/m", "property": "magnetic ground state among collinear orders", "method": {"name": "r²SCAN+U+rVV10 (U = 1 eV on V)", "program": "dft", "known_error": "On oxides and halides with a U in our tests, it told rightly whether a magnet has a net moment or is an antiferromagnet in 158 of 184, missed measured ordered moments by 0.3 μB on average, and gave an order to 10 of 11 that really have none."}, "notes": ["The moments are spins alone, and a site's is that within a sphere whose radius is about 0.4 of its atom's shortest bond.", "r²SCAN leaves the 4f electron of trivalent Ce at the Fermi level, which can make an insulator a metal. A partly filled 4f shell has several states in r²SCAN, and a calculation can end in one that is up to 0.1 eV per atom above the lowest.", "Beside the open 4f shell of trivalent Ce, Eu or Yb, the gap in r²SCAN+U+rVV10 usually opens at the 4f levels, and was 4 to 8 times too narrow in our tests on five oxides.", "The moment on Ce is the spin alone, without the orbital moment, which opposes the spin and is usually larger."], "caution": "Some of these results are doubtful; see the notes after them.", "structure": {"cell": {"a": 6.07, "b": 7.944, "c": 6.339, "beta": 91.77}, "sites": [["Na", "2i", 0, 0.2658, 0], ["Ce", "1g", 0.5, 0, 0.5], ["V", "1h", 0.5, 0.5, 0.5], ["Cl", "2m", 0.2368, 0, 0.1534], ["Cl", "2n", 0.2729, 0.5, 0.1932], ["Cl", "4o", 0.2716, 0.279, 0.6492]], "relaxed_in": "r²SCAN+U+rVV10 (U = 1 eV on V)", "starting_structure": "a calculated one from the Alexandria database"}, "values": {"magnetic_order": "antiferromagnetic", "kind_of_order_is_decided_in_this_method": true, "net_moment_μB_per_formula_unit": 0.0, "site_moments_μB": {"Ce": [0.93, -0.93], "V": [1.81, -1.81]}, "list_of_orders": [{"order": "the ground state's order (spins opposed in all of the V–V pairs at 6.07 Å, all at 6.34 Å and none of the Ce–V pairs at 3.97 Å)", "energy_meV_per_magnetic_atom": -18.5}, {"order": "spins opposed in all of the V–V pairs at 6.07 Å, all at 6.34 Å and all of the Ce–V pairs at 3.97 Å", "energy_meV_per_magnetic_atom": -15.8}, {"order": "parallel spins", "energy_meV_per_magnetic_atom": 0}, {"order": "Ce opposed to V (spins opposed in none of the V–V pairs at 6.07 Å, none at 6.34 Å and all of the Ce–V pairs at 3.97 Å)", "energy_meV_per_magnetic_atom": 2.7}]}, "ground_state": {"method": "r²SCAN+U+rVV10", "program": "dft", "energy_above_hull_meV_per_atom": 61}, "notes_on_the_results": {"notes": ["By their coarse meshes of k-points, the list's energies can be several meV off.", "V spins are opposed in all of the V–V pairs at 6.07 Å and in all at 6.34 Å. Ce spins are opposed in all of the Ce–Ce pairs at 6.07 Å and in all at 6.34 Å. The spins form alternating (1 0 −1) layers, 4.5 Å apart.", "This is the lowest state found from 13 collinear starts. The list's distances and energies, per Ce or V atom, are from rougher runs with fewer k-points, on the structure relaxed from parallel spins. With the full k-points, and relaxed only where that promised a gain, this state lies 18.4 meV per Ce or V atom below parallel spins. Relaxing this order promised next to no gain, so its structure is the one to which the parallel start relaxed. The list leaves out further states, from +0.5 up.", "The electrons with a U may settle in several states, and this is the lowest that a search found in this cell."]}}